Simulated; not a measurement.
{"formula": "CaLa2Ni6", "space_group": "P6/mmm", "property": "magnetic moments under pressure", "method": {"name": "r²SCAN, from cells of slightly less and more volume with the shape and atoms relaxed, at 0 K", "program": "dft", "known_error": "In our tests of r²SCAN on three strongly magnetic metals, the net moment's fall with pressure was within 12% of the measured one in two of them, but three times too small in YFe₂, and in 29 crystals whose d ln m/d ln V was 1 or more, another meta-GGA found no magnetic order in half, and typically differed by a factor of two in the rest."}, "caution": "The crystal's structure or ground state is in some doubt; see the notes after the results.", "structure": {"cell": {"a": 6.914, "c": 4.056}, "sites": [["Ca", "1a", 0, 0, 0], ["La", "2c", "1/3", "2/3", 0], ["Ni", "6k", 0.3331, 0, 0.5]], "relaxed_in": "r²SCAN", "starting_structure": "a calculated one from the Alexandria database"}, "values": {"log_moment_slope_with_log_volume": 1.11, "hydrostatic_bulk_modulus_GPa": 87.2}, "ground_state": {"method": "r²SCAN", "program": "dft", "energy_above_hull_meV_per_atom": 45, "magnetic_order": "antiferromagnetic", "kind_of_order_is_decided_in_this_method": false}, "notes_on_the_results": {"notes": ["With 2% less and more volume (steps of 0.02 in ln V), and the shape and atoms relaxed, in the same magnetic order, the pressure changes by +1.81 and −1.68 GPa, which is a bulk modulus of 87.2 GPa. Each 1% of volume changes a by 0.25% and c by 0.50%.", "The integral of the spin density's size, which is 0.27 μB per atom, changes by −2.17% when squeezed and by +2.27% when stretched, so d ln m/d ln V is 1.11.", "The remaining notes are on the crystal's structure and ground state.", "The magnetic order is undecided, since the lowest states are too close to rank with confidence. DFT often gives a metal weak moments that the real one lacks, so this one's may not be real."]}, "run_times": {"this_property": ["r²SCAN relaxation in a fixed cell, 5 runs (18 atoms, 294 k-points, spin-polarised): from 27 s (1 step) to 48 s (3 steps) on 16 vCPUs (AMD EPYC), summing to 3.3 min."]}}